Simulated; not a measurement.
{"formula": "Mg2SnO4", "space_group": "Fd-3m", "property": "Seebeck coefficient against doping and temperature", "of": {"carriers": "electrons"}, "method": {"name": "Boltzmann equation at a constant relaxation time, on r²SCAN's bands with spin–orbit coupling", "program": "The DFT code and BoltzTraP2 26.3.1", "known_error": "In our only tests with gaps over 1 eV in r²SCAN, on three oxides and TiCoSb, whose gaps reach 2.2 eV, it fell short of all 14 measured coefficients, typically by a third."}, "notes": ["BoltzTraP2 interpolated the bands from 63 k-points that symmetry leaves distinct, and misses further points near the edges by about 2 meV.", "Each mass is that of one parabolic band with as many electrons and the same conductivity or Seebeck coefficient.", "While one sign of carrier conducts, the coefficient depends on how the relaxation time changes with energy, and not on its length. The second set of values has scattering in proportion to the density of states, which in doped crystals missed measurements by more, nearly always falling short, and sometimes had the wrong sign.", "The highest power factor is sought among the dopings of 10¹⁷ to 10²¹ per cm³ that give the coefficient the carriers' own sign, and leave the Fermi level within 0.5 eV of the gap.", "Doping only moves the Fermi level in the static crystal's bands, which is crude at 10²¹ per cm³. Phonon drag and polarons are left out, and whether the crystal can be so doped or so heated isn't calculated.", "The remaining notes are on the crystal's structure and ground state.", "The gap in r²SCAN is typically 20 to 30% too narrow, by our tests."], "caution": "Some of these results are doubtful; see the notes after them.", "structure": {"origin_choice": 2, "cell": {"a": 8.572}, "sites": [["Mg", "16c", 0, 0, 0], ["Sn", "8b", 0.375, 0.375, 0.375], ["O", "32e", 0.2424, 0.2424, 0.2424]], "relaxed_in": "r²SCAN", "starting_structure": "a calculated one from the Alexandria database"}, "values": {"net_doping_per_cm3": [1e+18, 1e+19, 1e+20, 1e+21], "seebeck_coefficient_microvolt_per_K": {"300 K": [-344, -161, -46, null], "600 K": [-435, -243, -88, null], "900 K": [-490, -295, -124, null]}, "seebeck_coefficient_with_scattering_by_density_of_states_microvolt_per_K": {"300 K": [-294, -120, -24, null], "600 K": [-383, -194, -51, null], "900 K": [-435, -241, -78, null]}, "conductivity_over_relaxation_time_1e18_per_ohm_m_s": {"300 K": [0.087, 0.86, 7.6, null], "600 K": [0.083, 0.82, 7.4, null], "900 K": [0.079, 0.78, 7.2, null]}, "fermi_level_above_the_conduction_band_bottom_eV": {"300 K": [-0.04, 0.04, 0.23, null], "600 K": [-0.13, 0.0, 0.22, null], "900 K": [-0.25, -0.06, 0.2, null]}, "conductivity_mass_in_electron_masses": {"300 K": [0.32, 0.33, 0.37, null], "600 K": [0.34, 0.34, 0.38, null], "900 K": [0.36, 0.36, 0.39, null]}, "seebeck_mass_in_electron_masses": {"300 K": [0.31, 0.31, 0.33, null], "600 K": [0.32, 0.32, 0.33, null], "900 K": [0.33, 0.33, 0.34, null]}, "highest_power_factor_over_relaxation_time_1e10_W_per_m_K2_s": {"300 K": 2.3, "600 K": 6.2, "900 K": 11}, "doping_at_that_power_factor_per_cm3": {"300 K": 2e+19, "600 K": 4e+19, "900 K": 8e+19}, "seebeck_coefficient_at_that_power_factor_microvolt_per_K": {"300 K": -132, "600 K": -136, "900 K": -136}, "gap_of_these_bands_eV": 2.72}, "ground_state": {"method": "r²SCAN", "program": "dft", "energy_above_hull_meV_per_atom": 37, "magnetic_order": "none"}, "notes_on_the_results": {"notes": ["The bands have a gap of 2.72 eV, against a gap of 2.73 eV without spin–orbit coupling.", "Within 0.3 eV of their bottom, the conduction bands have minima at Γ (one valley).", "A null Seebeck coefficient at one doping is where the Fermi level would lie over 0.5 eV beyond the gap, which wasn't calculated.", "The remaining notes are on the crystal's structure and ground state.", "The crystal lies 37 meV per atom above another structure of this formula, one from Alexandria in space group P4_122."]}, "run_times": {"this_property": ["r²SCAN+SOC single point with band energies, 2 runs (14 atoms, 4×4×4 k-mesh): 12 s (bands at 16 k-points) and 16 s (bands at 61 k-points) on 16 vCPUs (Intel Xeon).", "r²SCAN+SOC single point with band energies (14 atoms, 4×4×4 k-mesh, bands at 10 k-points): 21 s on 4 vCPUs (Intel Xeon).", "BoltzTraP2, band interpolation and Boltzmann transport (14 atoms, 15 bands, 63 irreducible k-points): 5 s on 4 vCPUs (AMD EPYC).", "BoltzTraP2, band interpolation and search for valleys (14 atoms, 15 bands, 63 irreducible k-points): 2 s on 4 vCPUs (AMD EPYC).", "Together these used 9.3 vCPU-minutes."]}}